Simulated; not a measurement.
{"formula": "Y2Rh3Ge", "space_group": "R-3m", "property": "surface energy and work function", "of": {"face": "(1 0 -1 1)", "terminations": ["half a plane of Y, with Rh at 0.58 Å beneath it as cut", "half a plane of Y, with Rh2Ge at 1.66 Å beneath it as cut"]}, "method": {"name": "r²SCAN on a slab", "program": "dft", "known_error": "In our r²SCAN tests, work functions were 0.2 eV too low on average and up to 0.7 (37 faces of 16 crystals), and five elements' mean surface energies within 21% of measurement; compounds' are untested."}, "notes": ["The surface stress is rough: in our test on one face of a metal, it went from 0.8 to 1.9 N/m with the mesh and the thickness.", "The cut leaves half of one plane on each side, and a face that ends in a whole plane can have very different values.", "The cut breaks 27.4 Y–Rh (2.90 to 3.18 Å), 10.5 Y–Ge (3.25 Å), 8.4 Rh–Rh (2.79 Å), 8.4 Y–Y (3.06 to 3.33 Å) and 4.2 Rh–Ge (2.54 Å) bonds per nm², for the two new faces together.", "The slab's two sides differ, so its energy and stress are their means, and any pair of numbers is in the order of the terminations.", "The slab is bare and stoichiometric. A learned potential (PET-OMat) chose its cut and starting positions, from which r²SCAN relaxed it, with its middle held. A reconstruction may have been missed, and no other thickness was tried."], "structure": {"cell": {"a": 5.571, "c": 11.824}, "sites": [["Y", "6c", 0, 0, 0.3705], ["Rh", "9d", 0.5, 0, 0.5], ["Ge", "3a", 0, 0, 0]], "relaxed_in": "r²SCAN", "starting_structure": "a calculated one from the Materials Project", "slab": {"atoms": 48, "thickness_A": 17.9, "surface_cell": {"a": 5.09, "b": 9.38, "gamma": 96.2}}}, "values": {"mean_surface_energy_J_per_m2": 1.64, "work_function_eV": [3.64, 2.85], "mean_tensile_surface_stress_averaged_over_directions_N_per_m": 1.9, "outer_atoms_move_out_from_slab_middle_A": [{"Y": -0.17}, {"Y": -0.24}]}, "ground_state": {"method": "r²SCAN", "program": "dft", "energy_above_hull_meV_per_atom": 0, "magnetic_order": "none"}, "notes_on_the_results": {"notes": ["Another cut of this face gives 1.74 J/m², as the mean of its two sides.", "Another cut of this face gives 1.67 J/m²."]}, "run_times": {"this_property": ["The learned potential PET-OMat, first guess at the structure, which DFT may not use (6 atoms): 12 s on 4 vCPUs (AMD EPYC).", "The learned potential PET-OMat, screening and relaxations of candidate slabs, 3 runs (at most 112 atoms): from 31 s (1 face) to 2.5 min (12 faces) on 16 vCPUs (Intel Xeon), summing to 3.7 min.", "r²SCAN relaxation in a fixed cell, 7 runs (cell with vacuum): from 28 s (24 atoms, 49 k-points, 5 steps) to 4.2 min (48 atoms, 32 k-points, 7 steps) on 16 vCPUs (AMD EPYC), summing to 12 min.", "r²SCAN single point, 10 runs: from 25 s (24 atoms, 100 k-points, cell with vacuum) to 3.1 min (48 atoms, 66 k-points, cell with vacuum) on 16 vCPUs (AMD EPYC), summing to 13 min.", "r²SCAN single point, 3 runs (6 atoms): from 54 s (1,700 k-points) to 1.9 min (1,980 k-points) on 4 vCPUs (AMD EPYC), summing to 3.7 min.", "Together these used 7.9 vCPU-hours.", "These runs were for 7 cuts of its faces together."]}}